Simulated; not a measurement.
{"molecule": "Cu(OiPr)", "what": "The cross section and rate for the ionisation of isopropoxocopper by electrons, with its polarisability, in the gas", "formula": "C3H7CuO", "ligands": {"OiPr": "isopropoxo"}, "about": "Each species is calculated as one molecule in vacuum, in its lowest form found. Molecules are chosen to fill series, and some have never been made.", "series": ["The ions of M(OiPr), in the gas", "The ions of CuX, in the gas"], "method": {"structure": "The lowest form found of the neutral, a singlet, from starts that the learned potential OrbMol-v2 proposed. It was relaxed in ωB97X-D3(BJ), in PySCF.", "cross_section": "The binary-encounter-Bethe (BEB) model of Kim and Rudd (Phys. Rev. A 50, 3954), a formula with no fitted constant, on the binding and kinetic energies of Hartree–Fock orbitals from PySCF 2.15.1. Those are in def2-TZVP. The level with the largest share (97%) of the orbital that ωB97X-D3(BJ)'s ion lacks is moved to ωB97M-V's vertical ionisation energy, as is any that lies above that, and the others keep Hartree–Fock's energies, which are often too deep. The rates depend strongly on those levels, so they're rougher than the peak. It's the total over all the ions that a collision gives, but leaves out excitation followed by autoionisation. Orbitals of like energies are listed together. Atoms beyond Ne have that basis uncontracted, and SBKJC core potentials, after Huo and Kim (Chem. Phys. Lett. 319, 576). Ionisation from those cores is left out.", "on_G₀W₀'s_levels": "The same sum, on ωB97X-D3(BJ)'s orbitals in that basis, with their binding energies from PySCF's G₀W₀ (density-fitted, by analytic continuation), and with no level moved. Each estimates a band of the photoelectron spectrum, without spin–orbit coupling, though beyond about 20 eV a real band often breaks up into satellites. Levels that DFT puts deeper than 40 eV only keep DFT's energies, and are marked so. A level's make-up is Löwdin's, in the free atoms' orbitals.", "dipole_and_polarisability": "ωB97M-V without its VV10 term, in PySCF, with all electrons in x2c-TZVPPall and diffuse functions. The polarisability is the electronic part alone, from the dipole in small static fields."}, "checks_against_measurements": ["On 1 measured peak cross section of a transition metal's compound, BEB on Hartree–Fock's levels is off by 0.30 Å² (2.0%), but that is too few to judge. BEB on G₀W₀'s levels is off by 9.7%.", "The rates, and the cross sections away from the peak, aren't checked.", "On 23 measured first photoelectron bands of transition metals' compounds (mostly closed shells), G₀W₀ is off by a mean of 0.25 eV (2.6%) and at most 0.7 eV, which passes the limit of 5% that was set beforehand. Their deeper levels aren't checked.", "On 16 measured polarisabilities (of hydrides, halides, three metallocenes and OsO4), ωB97M-V is off by a mean of 0.31 Å³ (3.6%), which passes the limit of 6% that was set beforehand, as do its trends. It had no case like this one, so this counts as unchecked."], "vertical_ionisation_energy_eV": {"ωB97M-V": 8.3, "PBE0-D3(BJ)": 8.18, "r²SCAN-D4": 8.13, "B2GP-PLYP-D3(BJ)": 8.49, "CCSD(T)": 8.45}, "Hartree–Fock_orbitals_[binding_eV,kinetic_eV,electrons]": [[9.6, 72.1, 4, "moved to the ionisation energy"], [12.2, 141.1, 2], [12.6, 71.9, 2], [12.8, 51.0, 2], [13.8, 253.9, 2], [13.9, 196.6, 4], [14.1, 188.7, 2], [14.2, 89.3, 2], [14.3, 121.3, 2], [15.3, 56.8, 2], [15.8, 56.0, 2], [16.7, 36.1, 2], [20.4, 40.4, 2], [24.8, 35.0, 2], [27.1, 41.4, 2], [33.8, 66.9, 2], [92.3, 137.1, 6], [140.9, 72.0, 2], [304.9, 435.9, 6], [556.6, 794.5, 2]], "BEB_cross_section_Å²": {"10 eV": 0.397, "12 eV": 0.861, "15 eV": 1.87, "20 eV": 4.2, "30 eV": 7.82, "50 eV": 11.4, "70 eV": 12.5, "100 eV": 12.8, "200 eV": 11.2, "500 eV": 7.23, "1000 eV": 4.59}, "its_peak": {"eV": 93, "Å²": 12.8}, "BEB_rate_coefficient_for_Maxwellian_electrons_m³_per_s": {"kT = 2 eV": {"value": 4.7e-16, "with_the_methods'_highest_and_lowest_ionisation_energies": [4.2e-16, 5.2e-16]}, "kT = 3 eV": {"value": 3e-15, "with_the_methods'_highest_and_lowest_ionisation_energies": [2.8e-15, 3.2e-15]}, "kT = 5 eV": {"value": 1.7e-14, "with_the_methods'_highest_and_lowest_ionisation_energies": [1.6e-14, 1.7e-14]}, "kT = 10 eV": {"value": 8.2e-14, "with_the_methods'_highest_and_lowest_ionisation_energies": [8e-14, 8.4e-14]}}, "on_G₀W₀'s_levels": {"G₀W₀_levels_[binding_eV,kinetic_eV,electrons,make-up]": [[8.5, 96.4, 2, "68% O 2p"], [8.7, 95.4, 2, "48% O 2p, 20% Cu 3d"], [10.1, 210.7, 2, "74% Cu 3d"], [10.6, 257.2, 4, "99% Cu 3d"], [10.8, 180.5, 2, "66% Cu 3d"], [10.9, 203.8, 2, "77% Cu 3d"], [12.3, 49.1, 2, "54% C 2p, 28% H 1s"], [12.3, 64.9, 2, "32% C 2p, 28% H 1s"], [13.0, 60.1, 2, "40% C 2p, 26% O 2p"], [13.5, 29.3, 2, "58% C 2p, 38% H 1s"], [14.3, 34.7, 2, "63% C 2p, 20% H 1s"], [14.8, 42.9, 2, "50% C 2p, 20% O 2p"], [15.5, 32.1, 2, "58% C 2p, 22% H 1s"], [18.5, 41.1, 2, "27% C 2p, 27% H 1s"], [22.1, 35.9, 2, "48% C 2s, 34% H 1s"], [23.7, 43.1, 2, "48% C 2s, 23% H 1s"], [28.9, 67.0, 2, "59% O 2s"], [79.0, 136.9, 6, "100% Cu 3p", "DFT's"], [122.8, 71.9, 2, "100% Cu 3s", "DFT's"], [279.1, 435.5, 6, "99% C 1s", "DFT's"], [521.2, 793.9, 2, "100% O 1s", "DFT's"]], "BEB_cross_section_Å²": {"10 eV": 0.241, "12 eV": 0.779, "15 eV": 2.21, "20 eV": 5.16, "30 eV": 9.47, "50 eV": 13.4, "70 eV": 14.6, "100 eV": 14.7, "200 eV": 12.7, "500 eV": 8.17, "1000 eV": 5.18}, "its_peak": {"eV": 88, "Å²": 14.8}, "BEB_rate_coefficient_for_Maxwellian_electrons_m³_per_s": {"kT = 2 eV": 4.4e-16, "kT = 3 eV": 3.2e-15, "kT = 5 eV": 1.9e-14, "kT = 10 eV": 9.8e-14}, "agreement": "Its first level, at 8.49 eV, is 2% above ωB97M-V's vertical ionisation energy. Its peak is 15% above that on Hartree–Fock's levels, and its rate at kT = 3 eV is 7% above theirs."}, "in_ωB97M-V": {"dipole_moment_D": 3.6, "mean_polarisability_Å³": 10.2}, "atoms_in_ωB97X-D3(BJ)_Å": "Cu 0.000 0.000 0.000; C 0.739 -2.783 -1.425; C 0.503 -1.512 -2.238; C 1.821 -0.796 -2.526; O -0.423 -0.665 -1.620; H 1.384 -3.493 -1.952; H -0.214 -3.269 -1.205; H 1.221 -2.527 -0.472; H 0.062 -1.807 -3.204; H 2.310 -0.529 -1.579; H 1.634 0.124 -3.084; H 2.512 -1.423 -3.099", "run_times": ["ωB97X-D3(BJ) relaxations of a neutral species, with its vibrations, and its single points in four functionals and with spin–orbit coupling, and its ions at that structure, its Hartree–Fock orbitals and its dipole in small fields, in PySCF (12 atoms): 1,144 s on 4 vCPUs (Intel Xeon).", "ωB97X-D3(BJ) single points of a neutral and its cation, with the neutral's Hartree–Fock orbitals and G0W0 levels, in PySCF (12 atoms): 85 s on 4 vCPUs (Intel Xeon)."]}